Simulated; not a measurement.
{"formula": "KPu2F6", "space_group": "I4/mmm", "property": "electric field gradients and quadrupole couplings", "method": {"name": "r²SCAN+U (U = 1 eV on Pu)", "program": "dft", "known_error": "In our tests on 74 crystals, none a known magnet or with a U, 83 quadrupole couplings lay typically 10% from the measured ones, but small ones can be far off, and in four salts with nearly degenerate d orbitals Fe's Mössbauer splittings were mostly 1.6 to 3 times too large."}, "notes": ["The gradients are for atoms at rest. Vzz is the tensor's principal value of largest size. A coupling is the size of eQVzz/h, for the isotope's tabulated quadrupole moment Q (Stone, IAEA, INDC(NDS)-0833, 2021). A site's number counts its element's sites in the structure's order.", "Spin–orbit coupling is left out, which can move the gradients at and beside Pu. In our tests it moved some heavy elements' by next to nothing, and Bi's in Bi₂Se₃ by over half.", "The remaining notes are on the crystal's structure and ground state.", "The ground state's moments on plutonium are the spins alone, without the orbital moments that spin–orbit coupling brings. The real moments on plutonium, and their order, may be quite different, and in many such metals they vanish.", "r²SCAN+U can choose the wrong magnetic order, or give one to a crystal that really has none."], "caution": "Some of these results are doubtful; see the notes after them.", "values": {"sites": {"K": {"Vzz_1e21_V_per_m2": -1.73, "asymmetry": 0.12, "Vzz_axis": "along c", "isotope": "39K", "quadrupole_coupling_size_MHz": 2.52, "highest_NQR_line_MHz": 1.27}, "Pu": {"Vzz_1e21_V_per_m2": null}, "F1": {"Vzz_1e21_V_per_m2": -0.43, "asymmetry": 1.0}, "F2": {"Vzz_1e21_V_per_m2": 2.69, "asymmetry": 0.95}}}, "structure": {"cell": {"a": 4.092, "c": 18.151}, "sites": [["K", "2a", 0, 0, 0], ["Pu", "4e", 0, 0, 0.3358], ["F", "4d", 0, 0.5, 0.25], ["F", "8g", 0, 0.5, 0.0959]], "relaxed_in": "r²SCAN+U (U = 1 eV on Pu)", "starting_structure": "a calculated one from the Alexandria database"}, "ground_state": {"method": "r²SCAN+U", "program": "dft", "energy_above_hull_meV_per_atom": 22, "magnetic_order": "ferromagnetic", "kind_of_order_is_decided_in_this_method": false}, "notes_on_the_results": {"notes": ["In 10²¹ V/m², Vzz comes out as −3.71 (asymmetry 0.67) at Pu. That isn't given as a value, since the f shell may be partly filled, and this calculation can't be relied on for which of its orbitals are filled.", "At F1 and F2, a coarser mesh of k-points may change the gradient by up to a quarter, or by 0.04 × 10²¹ V/m² where it is small.", "The gradients are those of the magnetic state, whose order, uneven filling of the orbitals or slight distortion can give a site a gradient or an asymmetry that the structure's symmetry forbids. Where it makes a site's atoms differ, the largest is given. Vzz runs from +2.39 to +2.69 at F2. An NQR line leaves out the hyperfine field of that order, which would split it.", "Where the asymmetry is near 1, Vzz's sign and axis say little.", "The remaining notes are on the crystal's structure and ground state.", "The lowest calculated mixture of competing phases rests on the fitted energy of Pu, with which that metal's compounds can be off by 1 eV for each of its atoms. Alloys and other metal-rich compounds of Pu are left out in r²SCAN+U, and one of them might lower the mixture.", "The magnetic order is undecided, since the lowest states are too close to rank with confidence.", "An order of the f orbitals strains the crystal by up to 0.8% and shifts atoms by up to 0.02 Å, which is averaged out in the structure that is given.", "The electrons with a U may settle in several states, and this is the lowest that a search found in this cell.", "The crystal comes out as a metal with its U, which suits insulators: a U favours moments, and an order of charges or orbitals that would open a gap can be missed."]}, "run_times": {"this_property": ["r²SCAN+U single point with electric field gradients, 2 runs (9 atoms, spin-polarised): 43 s (1,280 k-points) and 77 s (2,700 k-points) on 16 vCPUs (AMD EPYC)."]}}